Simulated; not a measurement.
{"formula": "KNi2S2", "space_group": "I4/mmm", "property": "Bader charges", "method": {"name": "r²SCAN, with Bader's analysis of the density", "program": "our DFT code", "known_error": "In our tests on over 100 crystals, our DFT code's and VASP's mean charges of an element differed by 0.01 e in the median, and by about 0.3 e at most, in perchlorates, where our DFT code's match a calculation with all the electrons."}, "notes": ["A Bader charge is not an oxidation state: in a salt it's usually smaller, and in an alloy it also counts how the atoms share the space.", "Our own script averages the atoms' charges, and gives any maximum of the density on a bond between two like atoms of a non-metal or metalloid to those atoms.", "Electrons between the atoms, as in an electride, count as an atom's unless the density has a maximum there.", "The remaining notes are on the crystal's structure and ground state.", "r²SCAN can give a metal moments that are too large, or that the real one lacks, and can choose the wrong order."], "caution": "The crystal's structure or ground state is in some doubt; see the notes after the results.", "values": {"mean_charges_e": {"K": 0.81, "Ni": 0.53, "S": -0.94}, "mean_basin_volumes_Å3": {"K": 19.4, "Ni": 11.7, "S": 23.8}}, "structure": {"cell": {"a": 3.708, "c": 13.137}, "sites": [["K", "2a", 0, 0, 0], ["Ni", "4d", 0, 0.5, 0.25], ["S", "4e", 0, 0, 0.3513]], "relaxed_in": "r²SCAN", "starting_structure": "a measured one from the Crystallography Open Database"}, "ground_state": {"method": "r²SCAN", "program": "our DFT code", "energy_above_hull_meV_per_atom": 41, "magnetic_order": "ferromagnetic", "kind_of_order_is_decided_in_this_method": false}, "notes_on_the_results": {"notes": ["The remaining notes are on the crystal's structure and ground state.", "The magnetic order is undecided, since the lowest states are too close to rank with confidence."]}, "run_times": {"this_property": ["Our DFT code, r²SCAN single point with Bader charges (5 atoms, 1,024 k-points, spin-polarised): 40 s on 4 vCPUs (AMD EPYC)."]}}